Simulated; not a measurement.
{"formula": "Ti2NbZn6", "space_group": "P6/mmm", "property": "electric field gradients and quadrupole couplings", "method": {"name": "r²SCAN", "program": "dft", "known_error": "In our tests on 74 crystals, none a known magnet or with a U, 83 quadrupole couplings lay typically 10% from the measured ones, but small ones can be far off, and in four salts with nearly degenerate d orbitals Fe's Mössbauer splittings were mostly 1.6 to 3 times too large."}, "notes": ["The gradients are for atoms at rest. Vzz is the tensor's principal value of largest size. A coupling is the size of eQVzz/h, for the isotope's tabulated quadrupole moment Q (Stone, IAEA, INDC(NDS)-0833, 2021).", "The gradients are those of the magnetic state, whose order, uneven filling of the orbitals or slight distortion can give a site a gradient or an asymmetry that the structure's symmetry forbids. Where it makes a site's atoms differ, the largest is given. An NQR line leaves out the hyperfine field of that order, which would split it."], "caution": "Some of these results are doubtful; see the notes after them.", "structure": {"cell": {"a": 7.307, "c": 2.93}, "sites": [["Ti", "2c", "1/3", "2/3", 0], ["Nb", "1a", 0, 0, 0], ["Zn", "6k", 0.3341, 0, 0.5]], "relaxed_in": "r²SCAN", "starting_structure": "a calculated one from the Alexandria database"}, "values": {"sites": {"Ti": {"Vzz_1e21_V_per_m2": -7.63, "asymmetry": 0.04, "isotope": "49Ti", "quadrupole_coupling_size_MHz": 45.6, "highest_NQR_line_MHz": 9.76}, "Nb": {"Vzz_1e21_V_per_m2": -18.8, "asymmetry": 0.0, "Vzz_axis": "along c (towards a neighbouring Nb)", "isotope": "93Nb", "quadrupole_coupling_size_MHz": 146, "highest_NQR_line_MHz": 24.3}, "Zn": {"Vzz_1e21_V_per_m2": 4.47, "asymmetry": 0.44, "isotope": "67Zn", "quadrupole_coupling_size_MHz": 13.2, "highest_NQR_line_MHz": 3.82}}}, "ground_state": {"method": "r²SCAN", "program": "dft", "energy_above_hull_meV_per_atom": 86, "magnetic_order": "antiferromagnetic", "kind_of_order_is_decided_in_this_method": false}, "notes_on_the_results": {"notes": ["By Löwdin's projections, Nb's d orbitals hold 4.96 electrons, and dxy + dx²−y² − (dxz + dyz)/2 − dz² is −0.23, with z along the axis of Vzz. These counts move charge from anions to cations, so they compare only between sites with like neighbours, and to about 0.03 electron. A positive imbalance makes Vzz more positive, but uneven p orbitals, which aren't counted, often outweigh it.", "At Ti and Zn, a coarser mesh of k-points may change the gradient by up to a quarter, or by 0.04 × 10²¹ V/m² where it is small.", "The remaining notes are on the crystal's structure and ground state.", "The magnetic order is undecided, since the lowest states are too close to rank with confidence. DFT often gives a metal weak moments that the real one lacks, so this one's may not be real."]}, "run_times": {"this_property": ["r²SCAN single point with electric field gradients, 2 runs (18 atoms, spin-polarised): 55 s (330 k-points) and 75 s (728 k-points) on 16 vCPUs (AMD EPYC).", "r²SCAN single point (18 atoms, 408 k-points, spin-polarised): 1.9 min on 16 vCPUs (AMD EPYC).", "Together these used 66 vCPU-minutes."]}}